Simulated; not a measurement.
{"formula": "Na4CoO3", "space_group": "Cc", "property": "refractive index and optical absorption", "method": {"name": "r²SCAN+U by independent particles, moved to HSE06's gap, without excitons, local fields, phonons or spin–orbit coupling", "program": "dft", "known_error": "We have no test on magnets, and in our tests on 54 other crystals with direct gaps over 1.2 eV, it missed the refractive index measured below the gap by 3% on average."}, "notes": ["In a magnet one shift for all transitions is crude, and those within an ion's own shell, which colour many such crystals, are missing.", "The onsets share the error of HSE06's gap. In our tests on 44 magnetic insulators of 3d metals, HSE06 missed the measured gap, mostly an edge of absorption, by 0.7 eV on average, and was usually too wide.", "The remaining notes are on the crystal's structure and ground state.", "In our tests on oxides, the gap in r²SCAN with a U missed measured ones by 0.5 eV on average, and was about as often too wide as too narrow.", "r²SCAN+U can choose the wrong magnetic order, or give one to a crystal that really has none."], "values": {"refractive_index_at_long_wavelengths": 1.73, "electronic_permittivity": 2.99, "refractive_index_at_589_nm": 1.8, "refractive_index_at_589_nm_by_polarisation": {"along b": 1.78, "along c": 1.79, "perpendicular to the bc plane": 1.82}, "birefringence_at_long_wavelengths": 0.035, "birefringence_at_589_nm": 0.035, "abbe_number": 13, "onset_of_direct_absorption_at_1_per_μm_eV": 2.92, "onset_above_band_gap_eV": 0.16, "onset_of_direct_absorption_at_10_per_μm_eV": 4.3, "direct_absorption_at_589_nm_per_μm": 0, "efficiency_of_an_ideal_solar_cell_0.5_μm_thick_by_direct_absorption_percent": 5.3}, "structure": {"cell": {"a": 10.946, "b": 5.721, "c": 8.092, "beta": 113.69}, "sites": [["Na", "4a", 0, 0.1555, 0], ["Na", "4a", 0.0966, 0.3417, 0.6856], ["Na", "4a", 0.1968, 0.2122, 0.4044], ["Na", "4a", 0.2729, 0.3355, 0.0889], ["Co", "4a", 0.3693, 0.1459, 0.8056], ["O", "4a", 0.0333, 0.4917, 0.395], ["O", "4a", 0.2014, 0.0051, 0.6629], ["O", "4a", 0.3193, 0.4488, 0.8476]], "relaxed_in": "r²SCAN+U (U = 2.3 eV on Co)", "starting_structure": "a measured one from the Crystallography Open Database"}, "ground_state": {"method": "r²SCAN+U", "program": "dft", "energy_above_hull_meV_per_atom": 0, "magnetic_order": "antiferromagnetic"}, "notes_on_the_results": {"notes": ["Every transition is moved up by 0.83 eV, which makes the least direct gap 2.78 eV, as in HSE06. The band gap in HSE06 is 2.76 eV, and without phonons nothing is absorbed between the two.", "The transition across r²SCAN+U's least direct gap is weak: its Kane energy 2|p|²/m is 0.03 eV, as a mean over polarisations. That is summed over the 2 transitions within about 0.03 eV of the lowest. The first transition at that point whose mean Kane energy is 1 eV or more lies 1.75 eV higher.", "Some polarisation reaches 1 per μm at 2.85 eV, and at 3.27 eV all of them do, a spread of 0.41 eV. The first polarisation lies along b and the last at 17° from c, 90° apart.", "Up to 10 eV, the mean ε₂, smoothed, has peaks of 2.8 at 5.2 eV, 3.4 at 6.3 eV and 2.5 at 7.9 eV.", "Sunlight (AM1.5G) offers 3.4 mA/cm² above the band gap of 2.76 eV, of which a film 500 nm thick on a mirror, with no reflection at its front, absorbs 2.3. With only the radiative loss of a perfect absorber with that gap, a film's efficiency would be 5.3%.", "The remaining notes are on the crystal's structure and ground state.", "The crystal's relaxation began in space group P1 with 16 atoms in the primitive cell, and ended within 0.03 Å of the higher symmetry of space group Cc."]}, "run_times": {"this_property": ["HSE06 single point with band energies (32 atoms, 18 k-points, bands at 6 k-points, spin-polarised): 2.3 min on 16 vCPUs (AMD EPYC).", "r²SCAN+U single point with independent-particle optics, 2 runs (32 atoms, 96 k-points, spin-polarised): 5.2 min (1 k-point for the optics, 66 empty bands) and 87 min (118 empty bands) on 16 vCPUs (AMD EPYC).", "Together these used 25 vCPU-hours."]}}